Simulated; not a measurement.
{"formula": "Sc5Si2S2", "space_group": "Cmce", "property": "Bader charges", "method": {"name": "r²SCAN, with Bader's analysis of the density", "program": "our DFT code", "known_error": "In our tests on over 100 crystals, our DFT code's and VASP's mean charges of an element differed by 0.01 e in the median, and by about 0.3 e at most, in perchlorates, where our DFT code's match a calculation with all the electrons."}, "notes": ["Sites are numbered by element in the order of the structure's list, and are given only where an element's atoms differ by 0.05 e or more.", "A Bader charge is not an oxidation state: in a salt it's usually smaller, and in an alloy it also counts how the atoms share the space.", "Our own script averages the atoms' charges, and gives any maximum of the density on a bond between two like atoms of a non-metal or metalloid to those atoms.", "Electrons between the atoms, as in an electride, count as an atom's unless the density has a maximum there."], "caution": "The crystal's structure or ground state is in some doubt; see the notes after the results.", "values": {"mean_charges_e": {"Sc": 1.44, "Si": -1.95, "S": -1.64}, "charges_of_unlike_sites_e": {"Sc1": 1.38, "Sc2": 1.45}, "mean_basin_volumes_Å3": {"Sc": 11.8, "Si": 26.0, "S": 26.0}}, "structure": {"cell": {"a": 13.319, "b": 6.986, "c": 7.009}, "sites": [["Sc", "4a", 0, 0, 0], ["Sc", "16g", 0.1375, 0.1684, 0.335], ["Si", "8f", 0, 0.1263, 0.6255], ["S", "8d", 0.2009, 0, 0]], "relaxed_in": "r²SCAN", "starting_structure": "a calculated one from the Alexandria database"}, "ground_state": {"method": "r²SCAN", "program": "our DFT code", "energy_above_hull_meV_per_atom": 78, "magnetic_order": "ferromagnetic"}, "notes_on_the_results": {"notes": ["The remaining notes are on the crystal's structure and ground state.", "DFT often gives a metal weak moments that the real one lacks, so this one's may not be real."]}, "run_times": {"this_property": ["Our DFT code, r²SCAN single point with Bader charges (18 atoms, 300 k-points, spin-polarised): 45 s on 16 vCPUs (AMD EPYC)."]}}